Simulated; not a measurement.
{"formula": "Ba2PtBiN", "space_group": "P4/mmm", "property": "orbital make-up of the electronic states", "method": {"name": "r²SCAN+rVV10, with Löwdin's projections of the states", "program": "our DFT code", "known_error": "In our tests on 61 crystals, our DFT code and VASP agreed within 0.05 eV on a centre and 1 point on a share nine times in ten, but another choice of orbitals often changes a share by 10 to 60% of itself, and typically moves a centre by 0.1 eV, or by 0.3 for an early metal's d and 0.7 for a metal's p."}, "notes": ["Our DFT code projects the states on free atoms' orbitals, made orthogonal by Löwdin's method, and our own script averages over energy, so counts and shares are approximate.", "A shell's centre is the mean energy of the middle 80% of its filled states, over all its element's atoms, and its marks are the means around their 10% and 90% points. Its count includes its share of the bonds, so a formally empty shell has one too.", "What a shell has below the lowest energy that is counted, as in the 2s bands of N, O and F, is left out, so its count can be short.", "Energies are from the Fermi level, and states are counted down to −12 eV, or −17 for Ba 5p and Bi 6s. A shell may have gaps between its marks, so its centre is a mean and needn't be a level. Weight in a distant band can pull a mark far out, and the centre too.", "Densities of states are of both spins, and are converged to about 5%, except beside narrow peaks and in dips. Those at the Fermi level are averaged over about 0.1 eV, so beside a steep edge they take in its tail.", "The rest of the states lies in shells that aren't named, such as most elements' outer s, or in no orbital, as between the atoms. Most metals' empty p shells aren't projected on, so their neighbours' counts and shares take in part of that weight.", "The empty d shell of Ba is projected on for the shares, and not for the counts.", "The d shell of Ba is wide enough to take in part of the neighbours' states, so its weight at the Fermi level can be too high.", "These states are calculated without spin–orbit coupling, which would split Ba 5p, Bi 6p and Pt 5d."], "values": {"filled_shells": {"Ba 5p": {"electrons_per_atom": 6.0, "centre_eV": -13.79, "lower_mark_eV": -14.3, "upper_mark_eV": -13.3}, "Pt 5d": {"electrons_per_atom": 8.5, "centre_eV": -3.72, "lower_mark_eV": -6.2, "upper_mark_eV": -2.1}, "Bi 6s": {"electrons_per_atom": 1.8, "centre_eV": -10.12, "lower_mark_eV": -11.2, "upper_mark_eV": -9.6}, "Bi 6p": {"electrons_per_atom": 4.4, "centre_eV": -1.54, "lower_mark_eV": -2.9, "upper_mark_eV": -0.6}, "N 2p": {"electrons_per_atom": 4.3, "centre_eV": -4.49, "lower_mark_eV": -7.5, "upper_mark_eV": -1.2}}, "states_at_the_fermi_level_per_eV_per_atom": 0.26, "mean_states_per_eV_per_atom_in_ranges_from_the_fermi_level": {"−1.5 to 0 eV": 0.51, "−0.3 to 0 eV": 0.29, "0 to 0.3 eV": 0.26, "0 to 1.5 eV": 0.36}, "shares_at_the_fermi_level_percent": {"Bi 6p": 25, "N 2p": 24, "Pt 5d": 24, "Ba 5d": 20, "Bi 6s": 1, "the rest": 6}, "states_at_the_fermi_level_per_eV_per_atom_of_its_element": {"Ba 5d": 0.13, "Pt 5d": 0.3, "Bi 6s": 0.009, "Bi 6p": 0.33, "N 2p": 0.31}}, "structure": {"cell": {"a": 6.078, "c": 3.779}, "sites": [["Ba", "2e", 0, 0.5, 0.5], ["Pt", "1a", 0, 0, 0], ["Bi", "1c", 0.5, 0.5, 0], ["N", "1b", 0, 0, 0.5]], "relaxed_in": "r²SCAN+rVV10", "starting_structure": "a calculated one from the Alexandria database"}, "ground_state": {"method": "r²SCAN+rVV10", "program": "our DFT code", "energy_above_hull_meV_per_atom": 47, "magnetic_order": "none"}, "notes_on_the_results": {"notes": ["Within 1.5 eV of the Fermi level the density of states, per eV and atom and averaged over about 0.1 eV, is highest (0.73) at the lower end of that range. Within 1.5 eV of the Fermi level it is lowest (0.19) at +1.20 eV."]}, "run_times": {"this_property": ["Our DFT code, r²SCAN+rVV10 single point with density of states, 2 runs (5 atoms, 324 k-points, 2,057-point k-mesh for the density of states): 31 to 34 s each on 4 vCPUs (AMD EPYC).", "Of these, the runs added for the analysis of the shells (methods run: r²SCAN+rVV10) used 2.3 vCPU-minutes.", "Of these, the runs added for the analysis of the Fermi level (methods run: r²SCAN+rVV10) used 2.1 vCPU-minutes.", "A calculation may also rest on runs that weren't added for it."]}}